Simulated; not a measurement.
{"formula": "RaMnCl5", "space_group": "Cc", "property": "band gap", "method": {"name": "HSE06, without phonons or spin–orbit coupling, but for the values that name the coupling", "program": "dft", "known_error": "In our tests on 44 magnetic insulators of 3d metals, HSE06 missed the measured gap, mostly an edge of absorption, by 0.7 eV on average, and was usually too wide."}, "notes": ["Whether the gap is direct is judged in the zone of the magnetic cell, which is twice as large as the crystal's primitive cell and folds its bands.", "That is with the moments along c, and is only an estimate, since a magnet's band edges may be other states in the two methods.", "The remaining notes are on the crystal's structure and ground state.", "Nearly all the compounds of Ra from which the hull is built are copies of like elements' compounds, so a missing competing phase is likelier than usual.", "r²SCAN+U+rVV10 can choose the wrong magnetic order, or give one to a crystal that really has none."], "structure": {"cell": {"a": 10.996, "b": 6.549, "c": 11.222, "beta": 117.66}, "sites": [["Ra", "4a", 0, 0.0226, 0], ["Mn", "4a", -0.0007, 0.4976, 0.2621], ["Cl", "4a", 0.1319, 0.2105, 0.3047], ["Cl", "4a", 0.1883, 0.3008, 0.8541], ["Cl", "4a", 0.3126, 0.1992, 0.639], ["Cl", "4a", 0.3689, 0.2888, 0.1927], ["Cl", "4a", 0.4952, 0.0249, 0.9869]], "relaxed_in": "r²SCAN+U+rVV10 (U = 1.7 eV on Mn)", "starting_structure": "a guess, made by putting other elements into another crystal's structure, with its cell estimated from like compounds, by learned potentials and a fit to DFT's volumes"}, "values": {"band_gap_eV": 2.46, "gap_type": "indirect, but nearly direct", "least_direct_gap_eV": 2.48, "band_gap_with_spin_orbit_eV": 2.45, "sizes_of_the_largest_moments_within_atomic_spheres_μB": {"Mn": 3.69}}, "ground_state": {"method": "r²SCAN+U+rVV10", "program": "dft", "energy_above_hull_meV_per_atom": 0, "band_gap_eV": 1.42, "band_gap_with_spin_orbit_eV": 1.41, "magnetic_order": "antiferromagnetic"}, "notes_on_the_results": {"notes": ["The gap with spin–orbit coupling is HSE06's, less the 0.01 eV that the coupling takes from the gap in r²SCAN+U+rVV10 on this structure."]}, "run_times": {"this_property": ["HSE06 single point with band energies (28 atoms, 9 k-points, bands at 3 k-points, spin-polarised): 99 s on 32 vCPUs (Intel Xeon)."]}}